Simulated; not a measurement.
{"formula": "C10H17BN4O5", "space_group": "P2_1", "property": "spin–orbit splittings at the band edges", "method": {"name": "r²SCAN with spin–orbit coupling", "program": "dft", "known_error": "In our tests on 11 semiconductors with no atom heavier than tellurium, r²SCAN's split-off energies were typically 5% under the measured ones (in Carrier and Wei, arXiv:cond-mat/0403409), while its gaps are usually too narrow, and its spin splittings have had only one test against measurement (Sakano et al., arXiv:1205.3005)."}, "notes": ["The bands, and so the gap, were made self-consistent with spin–orbit coupling, with no atom moved.", "Coordinates of k are in the reciprocal axes of the conventional cell.", "The remaining notes are on the crystal's structure and ground state.", "In a crystal of molecules, the gap in r²SCAN+rVV10 was typically 35 to 45% narrower than by G₀W₀ in our tests."], "structure": {"cell": {"a": 6.805, "b": 7.914, "c": 11.763, "beta": 93.96}, "sites": [["C", "2a", 0.0547, 0, 0.3873], ["C", "2a", 0.1086, 0.4194, 0.9574], ["C", "2a", 0.1524, 0.0135, 0.5862], ["C", "2a", 0.1998, 0.0209, 0.4705], ["C", "2a", 0.1881, 0.484, 0.4761], ["C", "2a", 0.2195, 0.6386, 0.2313], ["C", "2a", 0.2633, 0.4433, 0.8731], ["C", "2a", 0.2936, 0.4403, 0.6776], ["C", "2a", 0.3048, 0.6249, 0.8392], ["C", "2a", 0.3981, 0.5981, 0.7257], ["H", "2a", 0.0302, 0.9539, 0.801], ["H", "2a", 0.0801, 0.9992, 0.2976], ["H", "2a", 0.0869, 0.2849, 0.9739], ["H", "2a", 0.1552, 0.9172, 0.1223], ["H", "2a", 0.1643, 0.4779, 0.0374], ["H", "2a", 0.1655, 0.6946, 0.8272], ["H", "2a", 0.2202, 0.3542, 0.2627], ["H", "2a", 0.2352, 0.0253, 0.968], ["H", "2a", 0.2702, 0.0365, 0.7527], ["H", "2a", 0.3509, 0.0397, 0.4514], ["H", "2a", 0.3851, 0.7053, 0.6676], ["H", "2a", 0.4014, 0.3863, 0.9083], ["H", "2a", 0.3935, 0.3537, 0.6383], ["H", "2a", 0.4349, 0.0303, 0.645], ["H", "2a", 0.4071, 0.8268, 0.9212], ["H", "2a", 0.4433, 0.0976, 0.9599], ["H", "2a", 0.446, 0.0702, 0.2551], ["B", "2a", 0.1096, 0.4732, 0.2656], ["O", "2a", 0.0742, 0.9988, 0.0772], ["O", "2a", 0.2036, 0.3611, 0.7674], ["O", "2a", 0.344, 0.0287, 0.917], ["O", "2a", 0.3626, 0.48, 0.4564], ["O", "2a", 0.4304, 0.7032, 0.9238], ["N", "2a", 0.0396, 0.4935, 0.3899], ["N", "2a", 0.1345, 0.4765, 0.5873], ["N", "2a", 0.294, 0.0253, 0.6684], ["N", "2a", 0.2983, 0.7601, 0.2035]], "relaxed_in": "r²SCAN+rVV10", "starting_structure": "a measured one from the Crystallography Open Database"}, "values": {"r²SCAN_gap_without_the_coupling_eV": 3.77, "r²SCAN_gap_with_the_coupling_eV": 3.77, "valence_top_at": "near k = (0.17, 0, 0.42)", "conduction_bottom_at": "zone-boundary point k = (0.5, 0, −0.5)", "valence_spin_splitting_meV": 0, "conduction_spin_splitting_meV": 0, "conduction_spin_splitting_coefficient_α_eV_Å": "under 0.05"}, "ground_state": {"method": "r²SCAN+rVV10", "program": "dft", "energy_above_hull_meV_per_atom": 252, "magnetic_order": "none"}, "notes_on_the_results": {"notes": ["Without the coupling, neither edge is a threefold level that lies clear of the other bands, so no split-off energy is given.", "Spins at the valence edge: the band's two branches lie within 1 meV of each other. The edge lies 0.158 Å⁻¹ from the zone-boundary point k = (0, 0, 0.5), where time reversal makes them meet, and 1.1 meV higher than the band there. That is more than the splitting, so the edge has been moved by something else, and no linear coefficient describes it.", "Spins at the conduction edge: the band's two branches lie within 1 meV of each other. Near the zone-boundary point k = (0.5, 0, −0.5) they have no splitting that is linear in k, or one with a coefficient under 0.05 eV Å.", "The remaining notes are on the crystal's structure and ground state.", "Its volume ends 6% smaller than in the measured structure from which it began. The calculation leaves out thermal and zero-point expansion."]}, "run_times": {"this_property": ["r²SCAN single point, 2 runs (74 atoms): 11 s (18 k-points) and 49 s (72 k-points) on 16 vCPUs (Intel Xeon).", "r²SCAN single point with band energies, 2 runs (74 atoms, 18 k-points): 52 s (bands at 44 k-points) and 86 s (bands at 70 k-points) on 16 vCPUs (Intel Xeon).", "r²SCAN+SOC single point with band energies (74 atoms, 18 k-points, with a search for the band edges over many further k-points): 5.7 min on 16 vCPUs (Intel Xeon).", "Together these used 2.4 vCPU-hours."]}}